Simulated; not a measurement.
{"formula": "Cd7ZnTe8", "space_group": "F-43m", "property": "vacancy", "of": {"defect": "Te vacancy", "site": ["Te", "16e", 0.8749, 0.8749, 0.8749], "charge": 0}, "method": {"name": "r²SCAN+rVV10 supercell, relaxed in a fixed cell", "program": "dft", "known_error": "In 25 pure metals the vacancy's energy was 0.3 eV from the measured one on average and up to 1.1 eV off, and five vacancies other than O's in compounds with a gap were 0.2 to 1.1 eV too low; no alloy or metallic compound was checked, and of magnetic compounds only two oxides, whose O vacancies were 0.3 and 0.9 eV too high."}, "notes": ["It is in a supercell of 64 atoms that repeats every 12.9 Å.", "In the compound the chemical potential of Te is at most its element's, and wherever it is lower, the vacancy costs less by as much.", "Only the neutral defect was calculated, though in a crystal with a gap a charged one may cost less.", "An element's sites are numbered in the order in which the structure lists them.", "The values leave out spin–orbit coupling.", "The remaining notes are on the crystal's structure and ground state.", "Without spin–orbit coupling, a narrow gap in r²SCAN+rVV10 of a compound of Sb, Te, Hg or Tl can be too wide as well as too narrow.", "With spin–orbit coupling a gap in r²SCAN+rVV10 is usually too narrow, so it needn't be nearer the real one than the gap without."], "caution": "The crystal's structure or ground state is in some doubt; see the notes after the results.", "structure": {"cell": {"a": 12.924}, "sites": [["Cd", "4a", 0, 0, 0], ["Cd", "24g", 0.0015, 0.25, 0.25], ["Zn", "4b", 0.5, 0.5, 0.5], ["Te", "16e", 0.3804, 0.3804, 0.3804], ["Te", "16e", 0.8749, 0.8749, 0.8749]], "relaxed_in": "r²SCAN+rVV10", "starting_structure": "an ordered model of a disordered alloy, made by putting other elements into a structure from the Materials Project or the Crystallography Open Database and relaxing it with the learned potential PET-OMat"}, "values": {"formation_energy_with_its_atom_put_in_its_element_eV": 2.66, "the_same_with_no_atom_moved_eV": 3.8, "element_as": "trigonal Te (space group P3_121)", "change_of_net_moment_muB": 0.0}, "ground_state": {"method": "r²SCAN+rVV10", "program": "dft", "energy_above_hull_meV_per_atom": 7, "magnetic_order": "none"}, "notes_on_the_results": {"notes": ["Of the sites that DFT relaxed, the cheapest is Te2.", "Relaxing moves the nearest atoms: 4 Cd by between 0.88 Å inwards and 0.55 Å outwards. The distances that shorten by 0.4 Å or more, to under 3.6 Å, are 2 Cd–Cd from 4.57 to 3.09 Å and 1 Cd–Cd from 4.60 to 3.20 Å.", "The crystal's gap in r²SCAN+rVV10 is 1.19 eV, and the vacancy leaves no level deep in it, and no free electrons or holes. Its filled levels lie in the valence band or near it, so any electrons that it frees lie that low, which doesn't rule out a deep donor.", "A learned potential (PET-OMat) gave DFT its first guesses. It also pushed the atoms around this vacancy to look for other minima, and the lowest that it reached in that way led DFT to the form that counts. Such a search can miss a still lower one. Also relaxed: Te1 from its first guess, 0.10 eV higher (its largest move is Cd's 0.82 Å and its shortest new contact is Cd–Cd at 3.13 Å); Te2 from its first guess, 0.16 eV higher (its largest move is Cd's 1.10 Å and its shortest new contact is Cd–Cd at 3.30 Å); Te1 from a pushed guess, 0.19 eV higher (its largest move is Cd's 0.92 Å and its shortest new contact is Cd–Cd at 2.84 Å).", "The remaining notes are on the crystal's structure and ground state.", "The ground state's band edges weren't searched for again with spin–orbit coupling, so its gap with that may be too wide."]}, "run_times": {"this_property": ["The learned potential PET-OMat, relaxations of a supercell with a vacancy (63 atoms, 2 defect positions): 59 s on 16 vCPUs (AMD EPYC).", "r²SCAN+rVV10 relaxation in a fixed cell, 7 runs (4 k-points): from 31 s (63 atoms, 5 steps) to 63 s (63 atoms, 9 steps) on 16 vCPUs (AMD EPYC), summing to 5.9 min.", "r²SCAN+rVV10 single point, 17 runs (63 atoms): from 23 s (4 k-points) to 2.3 min (3×3×3 k-mesh) on 16 vCPUs (AMD EPYC), summing to 14 min.", "r²SCAN+rVV10 single point (16 atoms, 108 k-points): 21 s on 4 vCPUs (Intel Xeon 6975P-C).", "Together these used 5.7 vCPU-hours.", "Its runs, timed or not, include those on the perfect crystal, but not any shared ones behind its element's energy."]}}